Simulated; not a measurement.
{"formula": "La6SbP2S3", "space_group": "C2/m", "property": "electric field gradients and quadrupole couplings", "method": {"name": "r²SCAN+rVV10", "program": "dft", "known_error": "In our tests on 74 crystals, 83 quadrupole couplings of various elements lay typically 10% from the measured ones, and within 25% four times in five, though small ones can be far off."}, "notes": ["The gradients are for atoms at rest. Vzz is the tensor's principal value of largest size. A coupling is the size of eQVzz/h, for the isotope's tabulated quadrupole moment Q (Stone, IAEA, INDC(NDS)-0833, 2021). A site's number counts its element's sites in the structure's order.", "Spin–orbit coupling is left out, which can move the gradients at and beside Sb. In our tests it moved some heavy elements' by next to nothing, and Bi's in Bi₂Se₃ by over half."], "caution": "Some of these results are doubtful; see the notes after them.", "structure": {"cell": {"a": 18.583, "b": 4.276, "c": 8.554, "beta": 102.68}, "sites": [["La", "4i", 0.1686, 0, 0.58], ["La", "4i", 0.1725, 0, 0.0929], ["La", "4i", 0.4975, 0, 0.7333], ["Sb", "2a", 0, 0, 0], ["P", "4i", 0.3321, 0, 0.6649], ["S", "2c", 0, 0, 0.5], ["S", "4i", 0.335, 0, 0.1674]], "relaxed_in": "r²SCAN+rVV10", "starting_structure": "a calculated one from the Alexandria database"}, "values": {"sites": {"La1": {"Vzz_1e21_V_per_m2": 0.88, "asymmetry": 0.33, "isotope": "139La", "quadrupole_coupling_size_MHz": 4.38, "highest_NQR_line_MHz": 0.928}, "La2": {"Vzz_1e21_V_per_m2": -2.38, "asymmetry": 0.26, "isotope": "139La", "quadrupole_coupling_size_MHz": 11.9, "highest_NQR_line_MHz": 2.52}, "La3": {"Vzz_1e21_V_per_m2": 2.21, "asymmetry": 0.8, "isotope": "139La", "quadrupole_coupling_size_MHz": 11.0, "highest_NQR_line_MHz": 2.19}, "Sb": {"Vzz_1e21_V_per_m2": -1.39, "asymmetry": 0.99, "isotope": "121Sb", "quadrupole_coupling_size_MHz": 18.2, "highest_NQR_line_MHz": 4.83}, "P": {"Vzz_1e21_V_per_m2": 0.53, "asymmetry": 0.03}, "S1": {"Vzz_1e21_V_per_m2": 1.35, "asymmetry": 0.69, "isotope": "33S", "quadrupole_coupling_size_MHz": 2.26, "highest_NQR_line_MHz": 1.22}, "S2": {"Vzz_1e21_V_per_m2": -1.13, "asymmetry": 0.11, "isotope": "33S", "quadrupole_coupling_size_MHz": 1.89, "highest_NQR_line_MHz": 0.947}}}, "ground_state": {"method": "r²SCAN+rVV10", "program": "dft", "energy_above_hull_meV_per_atom": 37, "magnetic_order": "none"}, "notes_on_the_results": {"notes": ["At Sb, a coarser mesh of k-points changes the gradient by 7%.", "By Löwdin's projections, Sb's p orbital along the axis of Vzz holds 1.28 electrons, and the two across it 1.28 each on average. These counts move charge from anions to cations, so they compare only between sites with like neighbours, and to about 0.03 electron. In our tests an imbalance of under 0.2 electron followed the gradient poorly.", "At La1, La2, La3, P, S1 and S2, a coarser mesh of k-points may change the gradient by up to a quarter, or by 0.04 × 10²¹ V/m² where it is small.", "Where the asymmetry is near 1, Vzz's sign and axis say little."]}, "run_times": {"this_property": ["r²SCAN+rVV10 single point with electric field gradients, 2 runs (12 atoms): 16 s (288 k-points) and 28 s (648 k-points) on 16 vCPUs (AMD EPYC).", "r²SCAN+rVV10 single point (12 atoms, 288 k-points): 24 s on 16 vCPUs (AMD EPYC).", "Together these used 18 vCPU-minutes."]}}